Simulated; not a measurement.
{"formula": "Rb2S5", "space_group": "P2_12_12_1", "property": "band gap", "method": {"name": "HSE06, without phonons or spin–orbit coupling, but for the values that name the coupling", "program": "dft", "known_error": "In our tests on 150 semiconductors to which it gave 1 to 4 eV, HSE06 missed the measured gap by 0.3 eV on average, and was up to about 1 eV too narrow in ionic ones."}, "notes": ["HSE06's band edges were sought on its k-mesh, at points where the ground state's bands lie at or near their edges, and where its own levels pointed to a narrower gap. So a place that symmetry doesn't fix is usually taken from those bands, and is only rough.", "Coordinates of k are in the reciprocal axes of the conventional cell."], "caution": "The crystal's structure or ground state is in some doubt; see the notes after the results.", "structure": {"cell": {"a": 6.551, "b": 6.833, "c": 17.374}, "sites": [["Rb", "4a", 0.0783, 0.2532, 0.1607], ["Rb", "4a", 0.1108, 0.4192, 0.5152], ["S", "4a", 0.05, 0.7567, 0.1574], ["S", "4a", 0.0585, 0.6121, 0.8042], ["S", "4a", 0.0711, 0.3705, 0.8771], ["S", "4a", 0.088, 0.9212, 0.5233], ["S", "4a", 0.25, 0.8285, 0.8486]], "relaxed_in": "r²SCAN+rVV10", "starting_structure": "a measured one from the Crystallography Open Database"}, "values": {"band_gap_eV": 2.73, "gap_type": "indirect", "valence_top_at": "zone-boundary point k = (0, 0.5, 0)", "conduction_bottom_at": "near k = (0, 0.19, 0)", "least_direct_gap_eV": 2.8, "least_direct_gap_at": "near k = (0.08, 0, 0)", "band_gap_with_spin_orbit_eV": 2.73}, "ground_state": {"method": "r²SCAN+rVV10", "program": "dft", "energy_above_hull_meV_per_atom": 0, "band_gap_eV": 1.96, "magnetic_order": "none"}, "notes_on_the_results": {"notes": ["At their nearest, the two edges' k-points lie 0.29 Å⁻¹ apart.", "Spin–orbit coupling doesn't change the gap in r²SCAN on this structure, and so is taken not to change HSE06's.", "The remaining notes are on the crystal's structure and ground state.", "Learned potentials relaxed some other structures of this formula and put them higher, and DFT didn't calculate them, so one may still be lower."]}, "run_times": {"this_property": ["HSE06 single point with band energies (28 atoms, 18 k-points, bands at 9 k-points): 65 s on 32 vCPUs (AMD EPYC).", "r²SCAN single point (28 atoms, 12 k-points): 26 s on 4 vCPUs (AMD EPYC).", "r²SCAN single point (28 atoms, 60 k-points): 25 s on 16 vCPUs (AMD EPYC).", "r²SCAN single point with band energies, 3 runs (28 atoms, 12 k-points): from 23 s (bands at 33 k-points) to 27 s (bands at 8 k-points) on 16 vCPUs, summing to 74 s.", "r²SCAN+SOC single point with band energies (28 atoms, 12 k-points, with a search for the band edges over many further k-points): 2.5 min on 16 vCPUs (AMD EPYC).", "Together these used 1.7 vCPU-hours.", "Of these, the runs added for a study of the band edges with spin–orbit coupling (methods run: r²SCAN, r²SCAN+SOC) used 67 vCPU-minutes.", "A calculation may also rest on runs that weren't added for it."]}}